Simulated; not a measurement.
{"formula": "RbTl2MgF5", "space_group": "Immm", "property": "electric field gradients and quadrupole couplings", "method": {"name": "r²SCAN", "program": "dft", "known_error": "In our tests on 74 crystals, 83 quadrupole couplings of various elements lay typically 10% from the measured ones, and within 25% four times in five, though small ones can be far off."}, "notes": ["The gradients are for atoms at rest. Vzz is the tensor's principal value of largest size. A coupling is the size of eQVzz/h, for the isotope's tabulated quadrupole moment Q (Stone, IAEA, INDC(NDS)-0833, 2021). A site's number counts its element's sites in the structure's order.", "Spin–orbit coupling is left out, which can move the gradients at and beside Tl. In our tests it moved some heavy elements' by next to nothing, and Bi's in Bi₂Se₃ by over half.", "We haven't compared a gradient at Tl with measurement, so the known error doesn't cover it.", "The remaining notes are on the crystal's structure and ground state.", "Without spin–orbit coupling, the gap in r²SCAN of a halide of Tl or Pb is typically about 10% too narrow.", "With spin–orbit coupling a gap in r²SCAN is usually too narrow, so it needn't be nearer the real one than the gap without."], "caution": "Some of these results are doubtful; see the notes after them.", "structure": {"cell": {"a": 3.924, "b": 6.227, "c": 13.187}, "sites": [["Rb", "2a", 0, 0, 0], ["Tl", "4j", 0.5, 0, 0.291], ["Mg", "2c", 0.5, 0.5, 0], ["F", "2d", 0.5, 0, 0.5], ["F", "8l", 0, 0.2227, 0.3911]], "relaxed_in": "r²SCAN", "starting_structure": "a calculated one from the Alexandria database"}, "values": {"sites": {"Rb": {"Vzz_1e21_V_per_m2": 4.48, "asymmetry": 0.13, "isotope": "87Rb", "quadrupole_coupling_size_MHz": 14.4, "highest_NQR_line_MHz": 7.24}, "Tl": {"Vzz_1e21_V_per_m2": 5.63, "asymmetry": 0.86}, "Mg": {"Vzz_1e21_V_per_m2": -0.122, "asymmetry": 0.93, "Vzz_axis": "along c", "isotope": "25Mg", "quadrupole_coupling_size_MHz": 0.585, "highest_NQR_line_MHz": 0.157}, "F1": {"Vzz_1e21_V_per_m2": -3.07, "asymmetry": 0.97}, "F2": {"Vzz_1e21_V_per_m2": 1.1, "asymmetry": 0.88}}}, "ground_state": {"method": "r²SCAN", "program": "dft", "energy_above_hull_meV_per_atom": 29, "magnetic_order": "none"}, "notes_on_the_results": {"notes": ["Where the asymmetry is near 1, Vzz's sign and axis say little."]}, "run_times": {"this_property": ["r²SCAN single point with electric field gradients (9 atoms, 240 k-points): 10 s on 4 vCPUs (Intel Xeon)."]}}